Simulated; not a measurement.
{"formula": "MnCoB2", "space_group": "Amm2", "property": "magnetic moments under pressure", "method": {"name": "r²SCAN, from cells of slightly less and more volume with the shape and atoms relaxed, at 0 K", "program": "dft", "known_error": "In our tests of r²SCAN on three strongly magnetic metals, the net moment's fall with pressure was within 12% of the measured one in two of them, but three times too small in YFe₂, and in 29 crystals whose d ln m/d ln V was 1 or more, another meta-GGA found no magnetic order in half, and typically differed by a factor of two in the rest."}, "notes": ["The remaining notes are on the crystal's structure and ground state.", "r²SCAN puts the magnetic metals Cr, Fe and Co too low in energy beside many of their compounds, so one that has been made can seem unstable, most of all where that element is among its competing phases.", "r²SCAN can give a metal moments that are too large, or that the real one lacks, and can choose the wrong order."], "values": {"log_moment_slope_with_log_volume": 1.3, "hydrostatic_bulk_modulus_GPa": 233}, "structure": {"cell": {"a": 2.89, "b": 3.05, "c": 7.488}, "sites": [["Mn", "2a", 0, 0, 0], ["Co", "2b", 0.5, 0, 0.2896], ["B", "2a", 0, 0, 0.7131], ["B", "2b", 0.5, 0, 0.5789]], "relaxed_in": "r²SCAN", "starting_structure": "a calculated one from the Alexandria database"}, "ground_state": {"method": "r²SCAN", "program": "dft", "energy_above_hull_meV_per_atom": 64, "magnetic_order": "ferromagnetic"}, "notes_on_the_results": {"notes": ["With 2% less and more volume (steps of 0.02 in ln V), and the shape and atoms relaxed, in the same magnetic order, the pressure changes by +4.79 and −4.51 GPa, which is a bulk modulus of 233 GPa. Each 1% of volume changes a by 0.28%, b by 0.40% and c by 0.31%.", "The integral of the spin density's size, which is 1.04 μB per atom, changes by −2.79% when squeezed and by +2.40% when stretched, so d ln m/d ln V is 1.30. The net moment changes by −0.093 and +0.073 μB per formula unit.", "The remaining notes are on the crystal's structure and ground state.", "Another structure of this formula, one from OQMD in space group Pmn2_1, lies 21 meV per atom below the crystal."]}, "run_times": {"this_property": ["r²SCAN relaxation in a fixed cell, 8 runs (4 atoms, 6,318 k-points, spin-polarised): from 17 s (1 step) to 42 s (3 steps) on 16 vCPUs, summing to 3.7 min."]}}